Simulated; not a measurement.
{"formula": "KNa2HgF8", "space_group": "P2/m", "property": "effective masses", "method": {"name": "r²SCAN without spin–orbit coupling or phonons, as the bare bands' conductivity masses, averaged over each edge's carriers at 300 K", "program": "The DFT code and BoltzTraP2 26.3.1"}, "notes": ["A carrier's mass is the harmonic mean over directions.", "The distance to the next band is the least at one k-point, among the states within 0.1 eV of the edge.", "Spin–orbit coupling on its heavy atoms can change the masses markedly.", "The moments are held in their order, which a real crystal may have lost at 300 K. Another order, even of nearly the same energy, can halve or double a heavy mass.", "Values are capped at 50 mₑ. A heavier mass is only rough, and the interpolation's noise can make it far too light.", "The remaining notes are on the crystal's structure and ground state.", "The gap of a halide in r²SCAN is typically 25 to 35% too narrow, by our tests.", "r²SCAN can choose the wrong magnetic order, or give one to a crystal that really has none."], "caution": "Some of these results are doubtful; see the notes after them.", "structure": {"cell": {"a": 4.683, "b": 7.745, "c": 5.165, "beta": 92.04}, "sites": [["K", "1a", 0, 0, 0], ["Na", "2l", 0.5, 0.2735, 0.5], ["Hg", "1b", 0, 0.5, 0], ["F", "2m", 0.4782, 0, 0.3104], ["F", "2n", 0.3638, 0.5, 0.2414], ["F", "4o", 0.1252, 0.2958, 0.7672]], "relaxed_in": "r²SCAN", "starting_structure": "a calculated one from the Alexandria database"}, "values": {"electron_mass_mₑ": "over 50", "electron_masses_by_direction_mₑ": {"along b": "over 50", "at 2° from [101]": "over 50", "at 3° from [10−1]": "over 50"}, "electron_density_of_states_mass_mₑ": 33, "effective_density_of_conduction_states_at_300_K_per_cm3": 4.8e+21, "distance_to_the_next_conduction_band_of_its_spin_eV": 0.02, "hole_mass_mₑ": "over 50", "hole_masses_by_direction_mₑ": {"at 8° from [101]": "over 50", "along b": "over 50", "at 2° from [10−1]": "over 50"}, "hole_density_of_states_mass_mₑ": 28, "effective_density_of_valence_states_at_300_K_per_cm3": 3.7e+21, "distance_to_the_next_valence_band_of_its_spin_eV": 0.03}, "ground_state": {"method": "r²SCAN", "program": "dft", "energy_above_hull_meV_per_atom": 26, "magnetic_order": "antiferromagnetic"}, "notes_on_the_results": {"notes": ["Electrons: 160 mₑ along b, 680 at 2° from [101] and 1600 at 3° from [10−1], with a harmonic mean of 360. Their density-of-states mass, with all bands and valleys, is 33.3 mₑ. At the edge's own wavevector, the next band of its spin lies 0.03 eV higher. Among the states within 0.1 eV of the edge, that vertical distance falls to about 0.02 eV.", "Holes: 77 mₑ at 8° from [101], 350 along b and 370 at 2° from [10−1], with a harmonic mean of 160. Their density-of-states mass, with all bands and valleys, is 28.0 mₑ. At the edge's own wavevector, the next band of its spin lies 0.05 eV lower. Among the states within 0.1 eV of the edge, that vertical distance falls to about 0.03 eV.", "The gap of these bands, 1.30 eV, is well under HSE06's, 2.65, so their edges may be other states than the real ones, or have other shapes.", "The magnetic cell is twice as large as the crystal's primitive cell. That folds the bands, so the next band can be the same one, brought from another wavevector."], "on_the_method": {"known_error": "We have no test on magnets or on bands as narrow as its electrons' and holes', whose masses depend strongly on the functional, and whose real carriers often hop as small polarons."}}, "run_times": {"this_property": ["r²SCAN single point with band energies, 3 runs (24 atoms, 108 k-points, spin-polarised): from 85 s (bands at 1 k-point) to 4.5 min (bands at 48 k-points) on 4 vCPUs (Intel Xeon), summing to 8.9 min.", "r²SCAN single point with band energies, 2 runs (24 atoms, 108 k-points, bands at 320 k-points, spin-polarised): 2.5 to 3.1 min each on 16 vCPUs (Intel Xeon).", "BoltzTraP2, band interpolation and Boltzmann transport (24 atoms, 10 bands, 48 irreducible k-points): 4 s on 4 vCPUs (AMD EPYC).", "Together these used 2.1 vCPU-hours."]}}